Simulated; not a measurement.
{"formula": "RbAtBr2", "space_group": "R-3m", "property": "electric field gradients and quadrupole couplings", "method": {"name": "r²SCAN+rVV10", "program": "dft", "known_error": "In our tests on 74 crystals, 83 quadrupole couplings of various elements lay typically 10% from the measured ones, and within 25% four times in five, though small ones can be far off."}, "notes": ["The gradients are for atoms at rest. Vzz is the tensor's principal value of largest size. A coupling is the size of eQVzz/h, for the isotope's tabulated quadrupole moment Q (Stone, IAEA, INDC(NDS)-0833, 2021).", "Spin–orbit coupling is left out, which can move the gradients at and beside At. In our tests it moved some heavy elements' by next to nothing, and Bi's in Bi₂Se₃ by over half.", "We haven't compared a gradient at At with measurement, so the known error doesn't cover it.", "The remaining notes are on the crystal's structure and ground state.", "Nearly all the compounds of At from which the hull is built are copies of like elements' compounds, so a missing competing phase is likelier than usual.", "Spin–orbit coupling, left out unless a result names it, is strong in At. In our r²SCAN tests it raised four astatides' formation energies by 0.2 eV per At atom, lowered KAtF₄'s by as much, and narrowed the astatides' gaps by up to 0.9 eV.", "The gap of a halide in r²SCAN+rVV10 is typically 25 to 35% too narrow, by our tests.", "With spin–orbit coupling a gap in r²SCAN+rVV10 is usually too narrow, so it needn't be nearer the real one than the gap without."], "structure": {"cell": {"a": 5.377, "c": 25.15}, "sites": [["Rb", "3a", 0, 0, 0], ["At", "3b", 0, 0, 0.5], ["Br", "6c", 0, 0, 0.3891]], "relaxed_in": "r²SCAN+rVV10", "starting_structure": "a guess, made by putting other elements into another crystal's structure, with its cell estimated from like compounds, by learned potentials and a fit to DFT's volumes"}, "values": {"sites": {"Rb": {"Vzz_1e21_V_per_m2": 2.98, "asymmetry": 0.0, "isotope": "87Rb", "quadrupole_coupling_size_MHz": 9.63, "highest_NQR_line_MHz": 4.81}, "At": {"Vzz_1e21_V_per_m2": 394, "asymmetry": 0.0}, "Br": {"Vzz_1e21_V_per_m2": 39.6, "asymmetry": 0.0, "Vzz_axis": "along c (towards a neighbouring At)", "isotope": "79Br", "quadrupole_coupling_size_MHz": 296, "highest_NQR_line_MHz": 148}}}, "ground_state": {"method": "r²SCAN+rVV10", "program": "dft", "energy_above_hull_meV_per_atom": 63, "magnetic_order": "none"}, "notes_on_the_results": {"notes": ["By Löwdin's projections, Br's p orbital along the axis of Vzz holds 1.59 electrons, and the two across it 1.96 each on average. These counts move charge from anions to cations, so they compare only between sites with like neighbours, and to about 0.03 electron. In our tests such counts followed large changes of a gradient, but not always those of about 10%."]}, "run_times": {"this_property": ["r²SCAN+rVV10 single point with electric field gradients (4 atoms, 196 k-points): 13 s on 4 vCPUs (Intel Xeon).", "r²SCAN+rVV10 single point (4 atoms, 196 k-points): 17 s on 4 vCPUs (Intel Xeon).", "Together these used 2.0 vCPU-minutes."]}}